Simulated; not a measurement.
{"formula": "NbOF3", "space_group": "P2_12_12_1", "property": "spin–orbit splittings at the band edges", "method": {"name": "r²SCAN with spin–orbit coupling", "program": "dft", "known_error": "In our tests on 11 semiconductors with no atom heavier than tellurium, r²SCAN's split-off energies were typically 5% under the measured ones (in Carrier and Wei, arXiv:cond-mat/0403409), while its gaps are usually too narrow, and its spin splittings have had only one test against measurement (Sakano et al., arXiv:1205.3005)."}, "notes": ["The bands, and so the gap, were made self-consistent with spin–orbit coupling, with no atom moved.", "Coordinates of k are in the reciprocal axes of the conventional cell.", "The remaining notes are on the crystal's structure and ground state.", "In a wide-gap oxide of Ti, V, Nb, Ta, Mo or W, the gap in r²SCAN is typically 0 to 15% below the measured edge of absorption, by our tests."], "structure": {"cell": {"a": 4.983, "b": 5.74, "c": 9.299}, "sites": [["Nb", "4a", 0.1484, 0.0887, 0.1433], ["O", "4a", 0.0149, 0.38, 0.2425], ["F", "4a", 0.027, 0.8749, 0.7385], ["F", "4a", 0.1473, 0.6592, 0.4954], ["F", "4a", 0.2119, 0.1161, 0.5071]], "relaxed_in": "r²SCAN", "starting_structure": "a calculated one from the Materials Project"}, "values": {"r²SCAN_gap_without_the_coupling_eV": 4.33, "r²SCAN_gap_with_the_coupling_eV": 4.3, "valence_top_at": "Γ", "conduction_bottom_at": "zone-boundary point k = (0, 0, 0.5)", "valence_spin_splitting_meV": 0, "valence_spin_splitting_coefficient_α_eV_Å": "under 0.05", "conduction_spin_splitting_meV": 0, "conduction_spin_splitting_coefficient_α_eV_Å": "under 0.05"}, "ground_state": {"method": "r²SCAN", "program": "dft", "energy_above_hull_meV_per_atom": 0, "magnetic_order": "none"}, "notes_on_the_results": {"notes": ["Without the coupling, neither edge is a threefold level that lies clear of the other bands, so no split-off energy is given.", "Spins at the valence edge: the band's two branches lie within 1 meV of each other. Near Γ they have no splitting that is linear in k, or one with a coefficient under 0.05 eV Å. The fit gives about 0.005, which is too small to be resolved here.", "Spins at the conduction edge: the band's two branches lie within 1 meV of each other. Near the zone-boundary point k = (0, 0, 0.5) they have no splitting that is linear in k, or one with a coefficient under 0.05 eV Å. The fit gives about 0.028, which is too small to be resolved here."]}, "run_times": {"this_property": ["r²SCAN+SOC single point with band energies (20 atoms, 36 k-points, with a search for the band edges over many further k-points): 64 s on 16 vCPUs (AMD EPYC)."]}}